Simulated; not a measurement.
{"title": "A matched pair for the selective deposition of Mo: Mo(PhEt)₂, with no inhibitor, on NH-covered TiN and on SiO₂", "precursor": "Mo(PhEt)₂ [bis(ethylbenzene)molybdenum]", "co-reactant": "H₂ [hydrogen]", "series": ["Selective deposition: Mo(PhEt)₂ [bis(ethylbenzene)molybdenum], with no inhibitor, on two surfaces. The first is each member in turn, and the second is amorphous SiO₂ with 4.1 OH per nm²", "Selective deposition: each precursor, with no inhibitor, on two surfaces. The first is TiN(111), with a full layer of NH in the places of the next N, and the second is amorphous SiO₂ with 4.1 OH per nm²"], "method": "Plane-wave PAW DFT, on periodic slabs. Learned potentials quenched any glass and proposed the poses and paths, and r²SCAN+rVV10 refined the lowest, so it gives the structures, bond lengths and charges. The other functionals' energies are single points on those structures, with hybrids only where the slab has a gap. A lower pose or path may exist, and only a few sorts of first reaction were searched.", "known_errors": "Such calculations failed our test of whether they predict a measured selectivity. A kinetic rule, which we fixed beforehand, turned their energies into a call of growth on one surface, on the other, or with no selectivity. It was right for 22 of 50 published cases (44%), where always saying “no selectivity” is right for 25. Of the 25 selective cases it got 6 and had 3 backwards, and it called 9 of the other 25 selective. Where all the functionals agreed it was right for 19 of 38. On 24 further cases it got 11, as does that same guess. This tests the slabs, the energies and that rule together, and says nothing of any one energy's accuracy. The simpler comparisons of rates that are given here weren't tested themselves, and neither they nor the methods' agreement should be read as a forecast of whether or where a film grows. Each surface is one small, ideal patch, which is taken to stay as it is. A rate is that of the most reactive site that was found, however scarce, so a face with few such sites can seem as reactive as one with many. Steps, grain boundaries, dirt, later reactions, the precursor's decomposition in the gas and the growth of nuclei are left out, so a ratio of first steps' rates isn't a film's selectivity. This method's transition states missed our check against measurements: r²SCAN+rVV10 put 18 of 19, mostly of small molecules on silicon and metals, lower against the gas than experiments do, and was off by 0.38 eV on average (76% of their mean size, or 3.7 decades in a rate at 250 °C), and rev-vdW-DF2 by 0.30 eV (59%). A second check judged r²SCAN+rVV10's mean errors by pass marks that we fixed beforehand. Its measurements are mostly of small molecules, and its desorptions mostly of weakly bound ones, near 200 K. The 55 free-energy barriers to desorption from metals were 22% off, mostly too high, which passes, but is no better than guessing one value for all (rev-vdW-DF2 was 30% off, mostly too low, and misses). Without Au and Ag r²SCAN+rVV10's error is 32%, which would miss. The 31 on bare oxides and graphite were 18% off, which passes (rev-vdW-DF2 was 29% off, and misses). The 20 prefactors of desorption were 1.5 decades off, mostly too high, which only just passes, but is no better than guessing one value for all. The 16 free-energy barriers to a first reaction on metals were 26% off, mostly too low, which misses (rev-vdW-DF2 was 26% off, mostly too low, and misses). The 14 free-energy barriers to a layer's decomposition on metals were 51% off, mostly too high, which misses, and is no better than guessing one value for all (rev-vdW-DF2 was 50% off, and misses). The worst was four times too high, in a perfect layer that left its fragments no free site, and 3 more layers gave no value. The 10 chances that a precursor reacts at a collision were 4.2 decades off, too high in 8, which misses, and is no better than guessing one value for all (rev-vdW-DF2 was 4.0 decades off, too high in 8, and misses). About half of those references are our estimates from the dose that saturates a face, whereas the calculation is for its best site. The 12 chances that H₂ or CH₄ reacts at a collision with a metal were 1.6 decades off, too high in 12, which passes (rev-vdW-DF2 was 1.0 decades off, too high in 10, and passes). The 43 full layers' densities were 27% off, which misses. On metals the outcome was right for 42 of 43 molecules that react on heating, and 18 of 27 that leave whole, which misses. Another 5 of its slowest cases hadn't ended. No rate was checked for a precursor of Mo, Ru or Hf, on a native oxide, or for any precursor on a layer. The SiO₂ slab isn't in its lowest form. The values here count from the slab as it was prepared, unless they say otherwise.", "definitions": "Energies are electronic ones, in eV, with no zero-point term. A binding energy, a top and a reaction energy count from the surface and the molecule apart, and are negative where they lie lower. A reaction's top is its highest saddle, or what stands in for one, and its products may lie higher still. Its barrier is that top above the whole molecule's bound state, as it's given. No barrier was searched between that state and the gas or a path's start, so the desorption barrier is taken as the binding's size. A reaction's values are those of the site where its path was followed, and its product may lie lower at another. A table of the fastest reaction's rates takes each method's own fastest at each temperature. A star marks what is bound to the surface, and ·H a molecule or ligand that has taken up a hydrogen.", "rates": {"about": "Rates are by transition-state theory, from each named method's energies on r²SCAN+rVV10's structures, with a value for each temperature. The spread is the range of the methods' logarithms. rev-vdW-DF2 and optB88-vdW are close kin, so their agreement shows little. Gases are ideal, with their translation, rigid rotation, symmetry number and spin. Calculated vibrations are r²SCAN+rVV10's harmonic ones, of the whole molecule and of the surface's light atoms that it engages. A small imaginary one counts as real, and any under 50 cm⁻¹ is raised to that. Estimated vibrations come from a rule of ours, which turns a gas's rigid motions into soft vibrations and is fitted to calculated ones, so their prefactors are only typical ones. On 919 calculated states, most of them outside that fit, it misses the free energy's thermal part by 12% on average (about 13-fold in a rate at 280 °C), and by far more with bulky ligands, so it's shifted to match a like calculated state where there is one. Where H₂ meets a precursor's fragment, the estimate for a top or an added product is instead the median of the like calculated ones, which misses those by 7% on average. Every site is taken to cover 0.2 nm², to match the calculated one, to ignore its neighbours and to trap each molecule that strikes it while it's empty. Desorption follows from that by detailed balance. “At once” marks a constant over kT/h, about 10¹³ s⁻¹, where this theory fails and no spread is given. A reaction's rate is how fast an unreacted site is converted for good, if that were its only reaction. A product can fall back until its by-product leaves, or until a further step uses it up, which is assumed to take a second. Only the time that a site spends unreacted is counted, so a rate can exceed that step's. The rate includes the wait for a molecule, so it can't exceed the collisions, and methods that all reach that limit may still differ on the barrier. Tunnelling, other conformers and a weakly bound molecule's free gliding are left out, so the spread isn't the whole error. These are single steps on an ideal face, and not rates of growth.", "celsius": [150, 250, 350], "pressures_Pa": {"precursor": 10, "co-reactant": 100}}, "surfaces": {"NH-covered TiN": {"is": "TiN(111), with a full layer of NH in the places of the next N", "note": "The full, ordered layer is an idealised ending.", "work_function_eV": {"r²SCAN+rVV10": 2.49}}, "SiO₂": {"is": "amorphous SiO₂ with 4.1 OH per nm²", "note": "This is one patch of 1.5 nm² of one glass, whose sites differ from each other and from other patches'. It has strained small rings, and hollows about 5 Å deep.", "slab's_band_edges_from_the_vacuum_eV": {"r²SCAN+rVV10": {"highest_filled": -8.15, "lowest_empty": -1.93}, "HSE06-D3(BJ)": {"highest_filled": -9.09, "lowest_empty": -1.75}}}}, "precursor_on_the_clean_surfaces": {"NH-covered TiN": {"cell": "1.47 nm², 190 atoms before the gas, 3×3 k-points and 540 eV", "whole_molecule": {"held_by": "no bond or hydrogen bond, going by distances", "shortest_distances_Å": {"its H to the face's H": 2.03}, "bader_charge_of_the_bound_molecule_e": -0.01, "binding_energy_eV": {"r²SCAN+rVV10": -1.01, "rev-vdW-DF2": -0.84, "optB88-vdW": -1.13, "spread": "0.29 eV (29%)"}, "vibrations": "calculated", "desorption": {"log10_prefactor_per_second_at_250_C": 18.3, "log10_rate_constant_per_second": {"r²SCAN+rVV10": [7.5, 9.6, 11.0], "rev-vdW-DF2": [9.5, 11.2, 12.3], "optB88-vdW": [6.0, 8.4, 10.0], "spread": [3.5, 2.8, 2.3]}}}, "fastest_reaction_by_r²SCAN+rVV10_at_250_C": {"equation": "Mo(PhEt)₂ → Mo(PhEt)* + PhEt", "sort": "loss of its PhEt to the gas", "lengths_at_its_top_Å": {"Mo–C, parting": 4.04}, "barrier_eV": {"r²SCAN+rVV10": 2.19, "rev-vdW-DF2": 2.18, "optB88-vdW": 2.1, "spread": "0.09 eV (4%)"}, "top_eV": {"r²SCAN+rVV10": 1.19, "rev-vdW-DF2": 1.34, "optB88-vdW": 0.97, "spread": "0.37 eV (31%)"}, "reaction_energy_with_the_by_product_in_the_gas_eV": {"r²SCAN+rVV10": -0.2, "rev-vdW-DF2": -0.17, "optB88-vdW": -0.31, "spread": "0.14 eV (70%)"}, "desorption_barrier_of_the_by_product_eV": {"r²SCAN+rVV10": 0.71, "rev-vdW-DF2": 0.65, "optB88-vdW": 0.88, "spread": "0.23 eV (32%)"}, "vibrations": "calculated", "log10_prefactor_per_second_at_250_C": 13.1}, "log10_rate_of_the_fastest_reaction_per_site_per_second": {"r²SCAN+rVV10": [-16.3, -13.5, -11.5], "rev-vdW-DF2": [-18.2, -15.0, -12.7], "optB88-vdW": [-13.8, -11.4, -9.7], "spread": [4.4, 3.6, 3.0]}, "other_reactions": [{"equation": "Mo(PhEt)₂ → MoC₈H₁₀(H)* + C₈H₁₀*, with what it took from the face in brackets, in which further bonds part too", "doubts": ["Some of these results are doubtful; see the notes after them."], "r²SCAN+rVV10": {"top_eV": 1.74, "reaction_energy_eV": -1.46}, "notes_on_the_results": {"doubts": ["Its saddle is very loose, or another motion's.", "Bonds other than its own changed too, and the energies include that.", "Its reaction energy is that of a lower form of the product, to which no way was calculated."]}}]}, "SiO₂": {"whole_molecule": {"held_by": "no bond or hydrogen bond, going by distances", "shortest_distances_Å": {"its Mo to the face's H": 2.83}, "bader_charge_of_the_bound_molecule_e": 0.12, "binding_energy_eV": {"r²SCAN+rVV10": -1.25, "rev-vdW-DF2": -1.07, "optB88-vdW": -1.46, "HSE06-D3(BJ)": -1.32, "ωB97M-V": -1.36, "spread": "0.39 eV (31%)"}, "vibrations": "calculated", "desorption": {"log10_prefactor_per_second_at_250_C": 18.4, "log10_rate_constant_per_second": {"r²SCAN+rVV10": [5.3, 7.8, 9.5], "rev-vdW-DF2": [7.4, 9.5, 10.9], "optB88-vdW": [2.8, 5.8, 7.8], "HSE06-D3(BJ)": [4.4, 7.1, 8.9], "ωB97M-V": [4.0, 6.8, 8.6], "spread": [4.6, 3.7, 3.1]}}}, "fastest_reaction_by_r²SCAN+rVV10_at_250_C": {"equation": "O–H* + Mo(PhEt)₂ → O–Mo(PhEt)(PhEt·H)*", "doubts": ["Its top is the highest structure on the lowest way through all that DFT's search calculated, and may be no true saddle.", "Some of these results are doubtful; see the notes after them."], "sort": "addition of the face's O–H to its PhEt ligand and its Mo", "lengths_at_its_top_Å": {"O–H, parting": 2.18, "H–C, forming": 1.13, "Mo–O, forming": 3.33}, "bader_charge_of_the_gas's_atoms_at_its_end_e": 0.81, "barrier_eV": {"r²SCAN+rVV10": 1.15, "rev-vdW-DF2": 1.02, "optB88-vdW": 0.96, "HSE06-D3(BJ)": 1.23, "spread": "0.27 eV (23%)"}, "top_eV": {"r²SCAN+rVV10": -0.1, "rev-vdW-DF2": -0.05, "optB88-vdW": -0.5, "HSE06-D3(BJ)": -0.09, "spread": "0.45 eV (450%)"}, "reaction_energy_eV": {"r²SCAN+rVV10": -1.13, "rev-vdW-DF2": -1.01, "optB88-vdW": -1.49, "HSE06-D3(BJ)": -1.05, "spread": "0.48 eV (42%)"}, "vibrations": "calculated", "log10_prefactor_per_second_at_250_C": 12.7, "notes_on_the_results": {"doubts": ["An approximate top stands in for its transition state, so its rate is rough. By r²SCAN+rVV10 at 250 °C its product mostly falls back, so its rate rests on the assumed further step, and would be higher if that is quicker.", "Its reaction energy is that of a lower form of the product, to which no way was calculated."]}}, "log10_rate_of_the_fastest_reaction_per_site_per_second": {"r²SCAN+rVV10": [-3.3, -5.6, -7.2], "rev-vdW-DF2": [-4.7, -6.8, -8.2], "optB88-vdW": [-0.4, -2.2, -4.4], "HSE06-D3(BJ)": [-4.4, -6.4, -7.9], "spread": [4.3, 4.6, 3.8]}, "other_reactions": [{"equation": "Mo(PhEt)₂ → Mo(PhEt)* + PhEt", "doubts": ["Some of these results are doubtful; see the notes after them."], "r²SCAN+rVV10": {"reaction_energy_with_the_by_product_in_the_gas_eV": 1.58}, "notes_on_the_results": {"doubts": ["Its top is a constrained structure, and no saddle."]}}]}}, "co_reactant_on_the_clean_surface": {"NH-covered TiN": {"cell": "0.93 nm², 120 atoms before the gas, 3×3 k-points and 540 eV", "whole_molecule": {"held_by": "no bond or hydrogen bond, going by distances", "shortest_distances_Å": {"its H to the face's H": 2.31}, "bader_charge_of_the_bound_molecule_e": 0.0, "binding_energy_eV": {"r²SCAN+rVV10": -0.06, "rev-vdW-DF2": -0.06, "optB88-vdW": -0.07, "spread": "0.01 eV"}, "vibrations": "calculated", "desorption": {"log10_rate_constant_per_second": {"r²SCAN+rVV10": ["at once", "at once", 13.0], "rev-vdW-DF2": ["at once", 13.0, 13.0], "optB88-vdW": [12.9, 12.9, 12.8], "spread": [null, null, 0.2]}}}, "reactions": "None was found, of the sorts that are searched."}}, "comparison": {"about": "These are calculated steps on ideal slabs, and no forecast of whether or where a film grows, even where the methods agree. A rule that we built on such steps called 22 of 50 published cases of selective deposition rightly (44%), where always saying “no selectivity” gets 25. What follows comes from the same states as the rates above. The precursor's uptake is how often an empty site gains it for at least a second. Where the bound molecule stays that long, every collision is assumed to count, less any that a calculated saddle before that state turns back. Otherwise it's the collisions times the chance of its likeliest reaction that leaves its central atom there. It has a range where a product can fall back or carry that atom off, or where the whole molecule, if it ignored its neighbours, would fill most sites but leaves within a second, as the further step that uses that state up takes a second or no time. Where r²SCAN+rVV10 has a by-product leave within that second, its calculated exit is the further step, and gives no range.", "log10_of_the_precursor's_uptake_on_NH-covered TiN_over_that_on_SiO₂": {"r²SCAN+rVV10": ["-14.5 to -13.1", "-11.7 to -7.8", "-9.7 to -4.3"], "rev-vdW-DF2": ["-15.8 to -13.5", "-12.7 to -8.2", "-10.6 to -4.5"], "optB88-vdW": ["-17.9 to -14.8", "-13.5 to -9.2", "-11.2 to -5.4"], "spread": [3.4, 1.8, 1.5]}, "at_250_C": "By r²SCAN+rVV10, on NH-covered TiN the precursor is taken up by reacting (Mo(PhEt)₂ → Mo(PhEt)* + PhEt), at under 10^-10 s⁻¹. On SiO₂ the precursor is taken up by reacting (O–H* + Mo(PhEt)₂ → O–Mo(PhEt)(PhEt·H)*), at very roughly 10^-6 s⁻¹, or at very roughly 10^-2 s⁻¹ if that product, which can fall back, is used up at once. On SiO₂ the top is approximate, so the rate is rough. On SiO₂ that reaction may have an easier way than the one that is given, so the rate may be too low. Its calculated uptake is at least tenfold faster on SiO₂ by all 3 methods."}, "run_times": {"about": "Measured hours of all the calculations that this pair draws on, most of which other records share. A card is a GPU.", "programs": ["dft", "dft", "PET-MAD-S 1.6.0", "dft-python", "simple-dftd3 1.7"], "r²SCAN+rVV10": {"core_hours": 3215.75, "card_hours": 1.13}, "rev-vdW-DF2": {"core_hours": 168.05}, "optB88-vdW": {"core_hours": 125.43}, "HSE06-D3(BJ)": {"core_hours": 58.28, "card_hours": 0.09}, "ωB97M-V": {"core_hours": 278.64, "card_hours": 0.13}, "searches, and other runs": {"core_hours": 478.98, "card_hours": 0.23}}}